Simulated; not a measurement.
{"formula": "ScAu2Ge", "space_group": "Cmcm", "property": "optical response and colour of a metal", "method": {"name": "r²SCAN", "program": "dft", "known_error": "In our tests on 21 metals, its reflectance near 633 nm missed the measured one by 4 percentage points in the median, but by 19 to 28 in copper, TiN and AuAl₂, and in an earlier test by 38 in VN."}, "notes": ["The spectrum is that of independent particles, without local fields or spin–orbit coupling. The free electrons' damping isn't calculated, but taken as 0.1 eV. The transitions between bands are smeared by 0.1 eV, and their lifetimes, which would smooth peaks and dips, are left out.", "A reflectance is a flat surface's at normal incidence, and the colour is that of its mirror reflection in daylight. They and ε are means over polarisations. The film is free-standing and has that mean ε, and the sunlight is AM1.5G. The sphere is far smaller than the wavelength, and a value for a range is a mean over photon energy. The dip is the lowest clear local minimum from 390 to 750 nm, and its place is only rough.", "r²SCAN puts the filled d bands of Au too high, so any transitions from them begin too low, in a true metal by some tenths of an eV.", "The lowest plasmon is taken as the first energy at which ε₁ rises through zero with an ε₂ under 2, or under 5 if that zero is sharp. The strongest peak of energy loss can lie far higher. Over 8 eV ε₁ often grazes zero, so the plasmon can be many eV wide, and another zero could have counted. Its energy hasn't been tested against measurement."], "values": {"unscreened_plasma_energy_of_free_electrons_eV": 3.68, "least_unscreened_plasma_energy_over_polarisations_eV": 2.89, "polarisation_of_plasmon_and_onset": "along a", "lowest_plasmon_eV": 13.32, "interband_onset_eV": null, "reflectance_percent": {"450 nm": 56, "550 nm": 54, "633 nm": 57, "650 nm": 57}, "permittivity_at_633_nm": {"ε1": 2.6, "ε2": 28}, "dip_in_reflectance": {"wavelength_nm": 510, "reflectance_percent": 53}, "interband_ε2": {"0.5 eV": 29, "0.75 eV": 16, "1 eV": 19, "1.25 eV": 26, "1.5 eV": 24, "2 eV": 27, "3 eV": 17, "5 eV": 8.8}, "colour_CIELAB": {"L*": 79, "a*": 3, "b*": -1, "C*": 3}, "sunlight_absorbed_by_an_opaque_piece_percent": 45, "daylight_through_a_10_nm_film_percent": 19, "width_of_hyperbolic_range_eV": 0.09, "absorption_of_a_small_sphere_in_water_um2_per_um3": {"400 to 700 nm": 12, "700 to 1350 nm": 4.2}, "mean_interband_ε2_from_800_to_2500_nm": 22}, "structure": {"cell": {"a": 4.006, "b": 10.33, "c": 7.104}, "sites": [["Sc", "4c", 0, 0.0606, 0.25], ["Au", "8f", 0, 0.372, 0.0477], ["Ge", "4c", 0, 0.7753, 0.25]], "relaxed_in": "r²SCAN", "starting_structure": "a calculated one from the Alexandria database"}, "ground_state": {"method": "r²SCAN", "program": "dft", "energy_above_hull_meV_per_atom": 108, "magnetic_order": "none"}, "notes_on_the_results": {"notes": ["The free electrons' plasma energy is 3.68 eV (4.7 along a, 2.9 along b and 3.1 along c). The plasmon is given for light polarised along a, where the crystal conducts best. That polarisation's ε₁ first rises through zero at 0.94 eV, but with an ε₂ of 13 that is too damped to count as a plasmon. The lowest zero that is sharp, or has little loss, is the plasmon at 13.32 eV.", "Up to 8 eV, the mean ε₂ of the transitions between bands has a local peak of 30 at 1.8 eV. For light polarised along a, the ε₂ of the transitions between bands is already over 1 at 0.3 eV, the lowest energy that is looked at, so no onset is given. A clear window, in which it stays under 1 just above the plasmon, is looked for only where the plasmon lies under 5 eV.", "At 633 nm, by axis, ε is 2.2 + 21i along a, −3.8 + 39i along b and 9.3 + 26i along c. Depending on the polarisation, it reflects 53% along a, 65% along b and 53% along c, a contrast of 12 points.", "The absorption of a small sphere of it in water has no strong, clear peak between 0.5 and 5 eV, but rises to 59 μm² per μm³ by 5 eV. The sphere's plasmon needs ε₁ near −3.5 and a small ε₂.", "From 0.72 eV to 0.81 eV the crystal is hyperbolic: ε₁ is negative for one polarisation and positive for another, and in both larger in size than ε₂. The loss matters least at 0.77 eV, where ε is −18 + 13i along a, 19 + 14i along b and −2.6 + 27i along c. Its lower end is set by the positive ε₁, and just beyond it ε is 15 + 16i along b. Its upper end is set by the negative ε₁, and just beyond it ε is −11 + 12i along a.", "The remaining notes are on the crystal's structure and ground state.", "The crystal's relaxation began in space group P2_1/m with 8 atoms in the primitive cell, and ended within 0.03 Å of the higher symmetry of space group Cmcm."]}, "run_times": {"this_property": ["r²SCAN single point with independent-particle optics (8 atoms, 420 k-points, 210-point k-mesh for the optics, 118 bands, k·p interpolation between the k-points): 3.0 min on 4 vCPUs (Intel Xeon)."]}}